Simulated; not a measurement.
{"formula": "KHC4O4Cl2", "space_group": "P1", "property": "Raman spectrum", "method": {"name": "harmonic modes at Γ, from force constants, Born charges and Raman tensors by perturbation theory in r²SCAN, with Placzek's formula for a powder's areas at 532 nm and 300 K, off resonance", "program": "The DFT code, with our own scripts for the modes, their symmetries and their areas", "known_error": "In our tests on 40 insulators, half of 110 measured Raman lines were met within 1.4%, and nine in ten within 7%; the line of largest area was the one that is measured strongest in 8 of 10 crystals (whose spectra we took from memory), and no efficiency was set against a measured one."}, "notes": ["Strongest means of largest area. Widths aren't calculated, and a narrow line may stand taller.", "Only a few kinds of bond are examined in naming a mode's motion, so it may also stretch others.", "Stability away from Γ wasn't calculated.", "The remaining notes are on the crystal's structure and ground state.", "The gap in r²SCAN is typically 20 to 30% too narrow, by our tests."], "caution": "Some of these results are doubtful; see the notes after them.", "values": {"lines_allowed_by_symmetry": 69, "strongest_line_cm-1": 92, "strongest_line_percent_of_area": 16, "strongest_line_efficiency_1e-9_per_cm_per_sr": 98, "total_efficiency_1e-9_per_cm_per_sr": 630, "lines": [{"frequency_cm-1": 41, "symmetry": "A", "area_percent_of_strongest": null, "kinetic_energy_and_motion": "Cl 53%, O 21%, K 18%; turns C₄HO₄Cl₂ groups"}, {"frequency_cm-1": 49, "symmetry": "A", "area_percent_of_strongest": null, "kinetic_energy_and_motion": "Cl 76%; shifts C₄HO₄Cl₂ groups"}, {"frequency_cm-1": 66, "symmetry": "A", "area_percent_of_strongest": 13, "kinetic_energy_and_motion": "Cl 38%, O 32%, K 16%"}, {"frequency_cm-1": 69, "symmetry": "A", "area_percent_of_strongest": 31, "kinetic_energy_and_motion": "K 41%, Cl 25%, O 25%"}, {"frequency_cm-1": 77, "symmetry": "A", "area_percent_of_strongest": 2, "kinetic_energy_and_motion": "Cl 49%, O 34%; turns C₄HO₄Cl₂ groups"}, {"frequency_cm-1": 83, "symmetry": "A", "area_percent_of_strongest": 2, "kinetic_energy_and_motion": "Cl 49%, O 36%; turns C₄HO₄Cl₂ groups"}, {"frequency_cm-1": 92, "symmetry": "A", "area_percent_of_strongest": 100, "kinetic_energy_and_motion": "Cl 69%, O 15%"}, {"frequency_cm-1": 96, "symmetry": "A", "area_percent_of_strongest": 5, "kinetic_energy_and_motion": "O 54%, Cl 21%, K 17%"}, {"frequency_cm-1": 99, "symmetry": "A", "area_percent_of_strongest": 2, "kinetic_energy_and_motion": "O 57%, K 24%, Cl 17%; bends C₄HO₄Cl₂ groups"}, {"frequency_cm-1": 110, "symmetry": "A", "area_percent_of_strongest": 9, "kinetic_energy_and_motion": "K 47%, O 25%, Cl 20%"}, {"frequency_cm-1": 110, "symmetry": "A", "area_percent_of_strongest": 8, "kinetic_energy_and_motion": "K 62%, Cl 18%, O 17%"}, {"frequency_cm-1": 112, "symmetry": "A", "area_percent_of_strongest": 6, "kinetic_energy_and_motion": "K 46%, Cl 25%, O 22%"}, {"frequency_cm-1": 121, "symmetry": "A", "area_percent_of_strongest": 6, "kinetic_energy_and_motion": "O 36%, K 33%, Cl 20%"}, {"frequency_cm-1": 124, "symmetry": "A", "area_percent_of_strongest": 20, "kinetic_energy_and_motion": "O 60%, Cl 16%, C 16%"}, {"frequency_cm-1": 127, "symmetry": "A", "area_percent_of_strongest": 4, "kinetic_energy_and_motion": "O 39%, K 37%, Cl 16%"}, {"frequency_cm-1": 132, "symmetry": "A", "area_percent_of_strongest": 9, "kinetic_energy_and_motion": "O 61%, K 16%, Cl 16%; bends C₄HO₄Cl₂ groups"}, {"frequency_cm-1": 145, "symmetry": "A", "area_percent_of_strongest": 2, "kinetic_energy_and_motion": "K 45%, O 38%"}, {"frequency_cm-1": 148, "symmetry": "A", "area_percent_of_strongest": 5, "kinetic_energy_and_motion": "K 62%, O 26%"}, {"frequency_cm-1": 156, "symmetry": "A", "area_percent_of_strongest": 3, "kinetic_energy_and_motion": "O 67%, K 22%; bends C₄HO₄Cl₂ groups"}, {"frequency_cm-1": 163, "symmetry": "A", "area_percent_of_strongest": 9, "kinetic_energy_and_motion": "O 77%; bends C₄HO₄Cl₂ groups"}, {"frequency_cm-1": 185, "symmetry": "A", "area_percent_of_strongest": 2, "kinetic_energy_and_motion": "O 62%, Cl 20%; bends C₄HO₄Cl₂ groups"}, {"frequency_cm-1": 197, "symmetry": "A", "area_percent_of_strongest": 6, "kinetic_energy_and_motion": "O 48%, Cl 36%; bends C₄HO₄Cl₂ groups"}, {"frequency_cm-1": 209, "symmetry": "A", "area_percent_of_strongest": 2, "kinetic_energy_and_motion": "Cl 54%, O 27%, C 16%; bends C₄HO₄Cl₂ groups"}, {"frequency_cm-1": 212, "symmetry": "A", "area_percent_of_strongest": 33, "kinetic_energy_and_motion": "Cl 54%, O 36%; bends C₄HO₄Cl₂ groups"}, {"frequency_cm-1": 221, "symmetry": "A", "area_percent_of_strongest": 2, "kinetic_energy_and_motion": "O 53%, C 30%, Cl 15%; bends C₄HO₄Cl₂ groups"}, {"frequency_cm-1": 224, "symmetry": "A", "area_percent_of_strongest": 4, "kinetic_energy_and_motion": "O 56%, C 31%; bends C₄HO₄Cl₂ groups"}, {"frequency_cm-1": 254, "symmetry": "A", "area_percent_of_strongest": "<1", "kinetic_energy_and_motion": "Cl 51%, O 36%; bends C₄HO₄Cl₂ groups"}, {"frequency_cm-1": 267, "symmetry": "A", "area_percent_of_strongest": 14, "kinetic_energy_and_motion": "O 64%, Cl 18%, C 15%; bends C₄HO₄Cl₂ groups"}, {"frequency_cm-1": 277, "symmetry": "A", "area_percent_of_strongest": 5, "kinetic_energy_and_motion": "Cl 46%, O 41%; bends C₄HO₄Cl₂ groups"}, {"frequency_cm-1": 310, "symmetry": "A", "area_percent_of_strongest": "<1", "kinetic_energy_and_motion": "O 55%, Cl 26%, C 18%; bends C₄HO₄Cl₂ groups"}, {"frequency_cm-1": 340, "symmetry": "A", "area_percent_of_strongest": 10, "kinetic_energy_and_motion": "O 58%, C 26%; bends C₄HO₄Cl₂ groups"}, {"frequency_cm-1": 389, "symmetry": "A", "area_percent_of_strongest": 1, "kinetic_energy_and_motion": "O 48%, Cl 38%; bends C₄HO₄Cl₂ groups"}, {"frequency_cm-1": 392, "symmetry": "A", "area_percent_of_strongest": "<1", "kinetic_energy_and_motion": "C 67%, O 27%; bends C₄HO₄Cl₂ groups"}, {"frequency_cm-1": 408, "symmetry": "A", "area_percent_of_strongest": 9, "kinetic_energy_and_motion": "C 58%, O 34%; bends C₄HO₄Cl₂ groups"}, {"frequency_cm-1": 438, "symmetry": "A", "area_percent_of_strongest": 34, "kinetic_energy_and_motion": "O 44%, Cl 42%; bends C₄HO₄Cl₂ groups"}, {"frequency_cm-1": 457, "symmetry": "A", "area_percent_of_strongest": "<1", "kinetic_energy_and_motion": "O 51%, Cl 34%; bends C₄HO₄Cl₂ groups"}, {"frequency_cm-1": 508, "symmetry": "A", "area_percent_of_strongest": 5, "kinetic_energy_and_motion": "O 64%, Cl 17%; bends C₄HO₄Cl₂ groups"}, {"frequency_cm-1": 640, "symmetry": "A", "area_percent_of_strongest": "<1", "kinetic_energy_and_motion": "C 73%, O 23%; bends C₄HO₄Cl₂ groups"}, {"frequency_cm-1": 648, "symmetry": "A", "area_percent_of_strongest": 5, "kinetic_energy_and_motion": "C 78%, O 20%; bends C₄HO₄Cl₂ groups"}, {"frequency_cm-1": 667, "symmetry": "A", "area_percent_of_strongest": 2, "kinetic_energy_and_motion": "C 58%, O 34%; bends C₄HO₄Cl₂ groups"}, {"frequency_cm-1": 699, "symmetry": "A", "area_percent_of_strongest": 1, "kinetic_energy_and_motion": "C 62%, O 27%; bends C₄HO₄Cl₂ groups"}, {"frequency_cm-1": 724, "symmetry": "A", "area_percent_of_strongest": 3, "kinetic_energy_and_motion": "C 48%, O 38%"}, {"frequency_cm-1": 733, "symmetry": "A", "area_percent_of_strongest": 2, "kinetic_energy_and_motion": "C 59%, O 36%; bends C₄HO₄Cl₂ groups"}, {"frequency_cm-1": 764, "symmetry": "A", "area_percent_of_strongest": 9, "kinetic_energy_and_motion": "O 50%, C 46%; bends C₄HO₄Cl₂ groups"}, {"frequency_cm-1": 780, "symmetry": "A", "area_percent_of_strongest": 2, "kinetic_energy_and_motion": "C 81%, O 18%; bends C₄HO₄Cl₂ groups"}, {"frequency_cm-1": 784, "symmetry": "A", "area_percent_of_strongest": 4, "kinetic_energy_and_motion": "C 61%, O 34%; bends C₄HO₄Cl₂ groups"}, {"frequency_cm-1": 790, "symmetry": "A", "area_percent_of_strongest": 2, "kinetic_energy_and_motion": "C 88%; bends C₄HO₄Cl₂ groups"}, {"frequency_cm-1": 882, "symmetry": "A", "area_percent_of_strongest": "<1", "kinetic_energy_and_motion": "C 73%, O 21%"}, {"frequency_cm-1": 891, "symmetry": "A", "area_percent_of_strongest": 3, "kinetic_energy_and_motion": "C 67%, O 28%"}, {"frequency_cm-1": 974, "symmetry": "A", "area_percent_of_strongest": "<1", "kinetic_energy_and_motion": "C 65%, O 29%; stretches C–C"}, {"frequency_cm-1": 982, "symmetry": "A", "area_percent_of_strongest": 3, "kinetic_energy_and_motion": "C 60%, O 34%; stretches C–C"}, {"frequency_cm-1": 1080, "symmetry": "A", "area_percent_of_strongest": 4, "kinetic_energy_and_motion": "C 78%, O 18%; stretches C–C"}, {"frequency_cm-1": 1087, "symmetry": "A", "area_percent_of_strongest": 2, "kinetic_energy_and_motion": "C 80%, O 19%; stretches C–C"}, {"frequency_cm-1": 1102, "symmetry": "A", "area_percent_of_strongest": "<1", "kinetic_energy_and_motion": "H 89%; bends C₄HO₄Cl₂ groups"}, {"frequency_cm-1": 1191, "symmetry": "A", "area_percent_of_strongest": 2, "kinetic_energy_and_motion": "H 84%; bends C₄HO₄Cl₂ groups"}, {"frequency_cm-1": 1233, "symmetry": "A", "area_percent_of_strongest": 2, "kinetic_energy_and_motion": "C 36%, O 32%, H 32%; stretches C–O"}, {"frequency_cm-1": 1328, "symmetry": "A", "area_percent_of_strongest": "<1", "kinetic_energy_and_motion": "C 62%, O 35%; stretches C–O"}, {"frequency_cm-1": 1352, "symmetry": "A", "area_percent_of_strongest": 60, "kinetic_energy_and_motion": "C 65%, O 33%; stretches C–O"}, {"frequency_cm-1": 1373, "symmetry": "A", "area_percent_of_strongest": 18, "kinetic_energy_and_motion": "C 58%, O 35%; stretches C–O"}, {"frequency_cm-1": 1449, "symmetry": "A", "area_percent_of_strongest": 1, "kinetic_energy_and_motion": "H 65%, O 18%, C 17%; bends C₄HO₄Cl₂ groups"}, {"frequency_cm-1": 1492, "symmetry": "A", "area_percent_of_strongest": 1, "kinetic_energy_and_motion": "C 42%, H 38%, O 20%"}, {"frequency_cm-1": 1553, "symmetry": "A", "area_percent_of_strongest": "<1", "kinetic_energy_and_motion": "H 60%, C 25%, O 15%; bends C₄HO₄Cl₂ groups"}, {"frequency_cm-1": 1595, "symmetry": "A", "area_percent_of_strongest": 67, "kinetic_energy_and_motion": "C 94%; stretches C–C antisymmetrically"}, {"frequency_cm-1": 1615, "symmetry": "A", "area_percent_of_strongest": 43, "kinetic_energy_and_motion": "C 96%; stretches C–C"}, {"frequency_cm-1": 1639, "symmetry": "A", "area_percent_of_strongest": 4, "kinetic_energy_and_motion": "C 60%, O 26%; stretches C–O antisymmetrically"}, {"frequency_cm-1": 1681, "symmetry": "A", "area_percent_of_strongest": 5, "kinetic_energy_and_motion": "C 69%, O 27%; stretches C–O"}, {"frequency_cm-1": 1720, "symmetry": "A", "area_percent_of_strongest": 13, "kinetic_energy_and_motion": "C 62%, O 30%; stretches C–O"}, {"frequency_cm-1": 1885, "symmetry": "A", "area_percent_of_strongest": 4, "kinetic_energy_and_motion": "H 56%, C 28%, O 16%"}, {"frequency_cm-1": 2087, "symmetry": "A", "area_percent_of_strongest": 9, "kinetic_energy_and_motion": "H 82%; stretches O–H"}], "optical_modes_by_where_symmetry_allows_them": {"Raman and infrared": "69A"}, "mean_electronic_permittivity": 2.66}, "structure": {"cell": {"a": 5.086, "b": 7.863, "c": 8.936, "alpha": 81.29, "beta": 84.57, "gamma": 89.57}, "sites": [["K", "1a", 0, 0, 0], ["K", "1a", 0.3991, 0.3066, 0.7583], ["H", "1a", 0.2245, 0.6564, 0.8742], ["H", "1a", 0.6985, 0.1508, 0.3627], ["C", "1a", 0.5009, 0.387, 0.1943], ["C", "1a", 0.5196, 0.7957, 0.7498], ["C", "1a", 0.5527, 0.2074, 0.1601], ["C", "1a", 0.6453, 0.5259, 0.1319], ["C", "1a", 0.756, 0.7854, 0.6394], ["C", "1a", 0.8463, 0.1087, 0.6036], ["C", "1a", 0.8855, 0.5167, 0.0202], ["C", "1a", 0.8986, 0.9252, 0.5756], ["O", "1a", 0.4034, 0.6479, 0.7989], ["O", "1a", 0.4471, 0.9336, 0.7876], ["O", "1a", 0.4712, 0.1573, 0.05], ["O", "1a", 0.6738, 0.1043, 0.2592], ["O", "1a", 0.7247, 0.2031, 0.5053], ["O", "1a", 0.9336, 0.1563, 0.7153], ["O", "1a", 0.9537, 0.3736, 0.9892], ["O", "1a", 0.9973, 0.6607, 0.9678], ["Cl", "1a", 0.1684, 0.9119, 0.4482], ["Cl", "1a", 0.2301, 0.3946, 0.3223], ["Cl", "1a", 0.5629, 0.7249, 0.1795], ["Cl", "1a", 0.8376, 0.5851, 0.5934]], "relaxed_in": "r²SCAN", "starting_structure": "a measured one from the Crystallography Open Database"}, "ground_state": {"method": "r²SCAN", "program": "dft", "energy_above_hull_meV_per_atom": 246, "magnetic_order": "none"}, "notes_on_the_results": {"notes": ["Its lines under 50 cm⁻¹ aren't counted among the strongest, in the shares or in the efficiencies. They lie close to the laser's own line, and their areas go nearly as the inverse square of an unsure frequency. As calculated, and in percent of the strongest line above 50 cm⁻¹, those areas are under 1 at 41 and 67 at 49 cm⁻¹.", "The line at 1595 cm⁻¹ is 67% as strong as the strongest, so the calculation's error could make them change places.", "In the vibration at 92 cm⁻¹, with the largest move of an atom taken as 0.1 Å, the first-order changes of length include −0.04 to +0.06 Å for K–O (2.70 to 3.02 Å long, and changing most at 3.02) and 0.00 to +0.03 Å for K–Cl (3.23 to 3.85 Å long, and changing most at 3.85).", "For the three strongest lines above 50 cm⁻¹, the sites with at least 15% of the kinetic energy are: Cl2 (36%) and Cl1 (22%) in the A line at 92 cm⁻¹; C5 (45%) and C8 (44%) in the A line at 1595 cm⁻¹; C2 (32%) and C7 (26%) in the A line at 1352 cm⁻¹. An element's sites are numbered in the structure's order.", "Polar modes are given at their transverse frequencies, with only the Raman area that is scattered within about 15 cm⁻¹ of those. Their longitudinal and oblique waves scatter at other frequencies, up to 2132 cm⁻¹, and are left out of the lines, the total and the shares."]}, "run_times": {"this_property": ["r²SCAN DFPT Γ-point phonons, permittivity and Born charges with their ground state (24 atoms, 30 k-points, further k-points of its own for the field's response): 85 s on 16 vCPUs (AMD EPYC).", "r²SCAN DFPT Raman tensors and χ⁽²⁾ with their ground state (24 atoms, 12 k-points, 36-point k-mesh for the density and further k-points of its own for the field's response): 89 s on 16 vCPUs (AMD EPYC).", "Together these used 46 vCPU-minutes."]}}